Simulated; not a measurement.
{"layers_of": "(CH3)3CN", "formula": "C4H9N", "series": "Only the coverage changes.", "face": "W(110)", "about": "Part of a network of reactions for the thermal atomic layer deposition of W on itself. The slab was cut from the crystal at rev-vdW-DF2's lattice (a = 3.172 Å), and is 6.7 Å thick, with its lowest 50% of atoms held. In rev-vdW-DF2's tests of this slab with Cl, CO and an adatom, a finer k-mesh than the energies' moved an energy of adsorption by up to 0.04 eV (2.1%), a wider cell (where the site was the same) by 0.010 eV (0.5%), and more held layers by 0.02 eV (0.8%), where the percentages are of those energies' mean size.", "method": "Plane-wave PAW DFT in our DFT code. rev-vdW-DF2 made the structures and vibrations, from starts that learned potentials proposed, and r²SCAN+rVV10, optB88-vdW and RPBE are single points on those structures. optB88-vdW is close kin to rev-vdW-DF2, so their agreement shows little. RPBE has no dispersion, so it binds large fragments too weakly, to the slab and to each other. A star marks what is adsorbed. Energies are electronic, with no zero-point energy unless they say so. PET-MAD ran with D3 dispersion. The slab is W100, with its lowest 50 atoms held, in a cell of 1.78 nm² by 25 Å, with a dipole correction. Its k-mesh is 2×2 shifted for structures and 3×3 shifted for energies, which are extrapolated from a Gaussian smearing of 0.2 eV. Each energy had a search for lower electronic states. rev-vdW-DF2's also tested for a magnet, and the other methods have spin only where it found one. Each layer is the lowest that was found with every copy whole and touching the slab, and with no atom of the slab over about 1.8 Å from its site. It has to repeat with the cell, so an order that doesn't fit is missed. Copies may not come within bonding distance, of about 1.25 single bonds, except by metal, Si or B atoms, or as bare P. Nothing here tests a layer against breaking up, or against a compound of the film. The cell holds only a few copies, and some counts can't pack evenly in it. So where the binding jumps, and by how much, depends on the cell as well as on the ligand. ", "known_errors": ["Against 9 binding energies of H, O and small molecules on Ru, Rh and Ir, derived from measurements, the mean absolute error was 0.33 eV (29% of the mean size) in rev-vdW-DF2, 0.49 (43%) in r²SCAN+rVV10, 0.33 (29%) in optB88-vdW and 0.29 (25%) in RPBE. In rev-vdW-DF2, all of them were too strong. RPBE's error is mostly that of NH₃ and two alkanes, which it binds too weakly or not at all. In rev-vdW-DF2, 7 differences between them of over 0.2 eV (0.61 on average) were 25% off, and 100% had the right sign. So rev-vdW-DF2 missed our pass mark (0.2 eV and 25%, with differences under 50% off and 85% right in sign). Trends between faces are barely tested. No measured case had a halogen, a precursor or a large ligand, or was on Mo or a compound.", "Against the 7 densest layers seen in vacuum on Ru and Rh, the mean absolute error was 0.10 of a layer (17% of the mean size) in rev-vdW-DF2, 0.14 (23%) in r²SCAN+rVV10, 0.10 (17%) in optB88-vdW and 0.08 (14%) in RPBE. Ours end where one more molecule binds by under 30 kT, partly at assumed temperatures, and Cl's and Br's were 56% and 31% too dense in rev-vdW-DF2, though slow sticking may limit the measured ones. Against 2 measured falls of binding with coverage on Ru, the mean absolute error was 0.18 eV (41% of the mean size) in rev-vdW-DF2, 0.15 (34%) in r²SCAN+rVV10, 0.18 (40%) in optB88-vdW and 0.07 (16%) in RPBE. So rev-vdW-DF2 met our pass mark (20% in the layers, and 0.2 eV and 50% in the falls). No measured case was of a large ligand, or on Mo or a compound.", "For 42 random fragments and faces, a search twice as long from another seed differed by 0.010 eV a copy on average over 216 counts (4% of their mean change with coverage), and 0.24 at worst, where no atom of the slab had moved by over 0.8 Å. Where one had, it was 0.037 eV a copy on average over 69 counts (11% of their mean change with coverage), and 0.23 at worst.", "In 54 random cases with no spin in the narrower cells, VASP's r²SCAN+rVV10 gave the changes in a copy's mean energy with coverage within 0.011 eV of this program's on average (2.4% of their mean size), and 0.05 eV at worst."], "search": "At each count the learned potential PET-MAD began 48 to 128 relaxations, of ordered and random arrangements and of changes to the lowest. Another learned potential also ranked the lowest, with short anneals. DFT relaxed up to 4 of each count, and a lower one may exist.", "reaction": "4 CH4(g) + NH3(g) → (CH3)3CN* + 5 H2(g)", "how_to_read": "A further copy's energy is the mean for those added since the row before. Structures have z from the clean slab's highest atom, and leave out H. Distances between copies leave out H.", "clean_face_in_rev-vdW-DF2": {"sides_Å": [[13.73, 0.0], [-4.58, 12.95]], "repeats_of_its_smallest_cell": 25, "work_function_eV": 5.04, "highest_atoms_Å": "W 0.00 0.00 -2.16; W -0.92 2.59 -2.16; W -1.83 5.18 -2.16; W -2.75 7.77 -2.16; W -3.66 10.36 -2.16; W 2.75 0.00 -2.16; W 1.83 2.59 -2.16; W 0.92 5.18 -2.16; W 0.00 7.77 -2.16; W -0.92 10.36 -2.16; W 5.49 0.00 -2.16; W 4.58 2.59 -2.16; W 3.66 5.18 -2.16; W 2.75 7.77 -2.16; W 1.83 10.36 -2.16; W 8.24 0.00 -2.16; W 7.33 2.59 -2.16; W 6.41 5.18 -2.16; W 5.49 7.77 -2.16; W 4.58 10.36 -2.16; W 10.99 0.00 -2.16; W 10.07 2.59 -2.16; W 9.16 5.18 -2.16; W 8.24 7.77 -2.16; W 7.33 10.36 -2.16; W 0.92 1.30 0.00; W 0.00 3.88 0.00; W -0.92 6.47 0.00; W -1.83 9.06 0.00; W -2.75 11.65 0.00; W 3.66 1.29 0.00; W 2.75 3.89 0.00; W 1.83 6.47 0.00; W 0.92 9.06 0.00; W 0.00 11.65 0.00; W 6.41 1.29 0.00; W 5.49 3.88 0.00; W 4.58 6.47 0.00; W 3.66 9.06 0.00; W 2.75 11.65 0.00; W 9.16 1.29 0.00; W 8.24 3.88 0.00; W 7.32 6.47 0.00; W 6.41 9.06 0.00; W 5.49 11.65 0.00; W 11.90 1.29 0.00; W 10.99 3.88 0.00; W 10.07 6.47 0.00; W 9.16 9.06 0.00; W 8.24 11.65 0.00"}, "layers": [{"copies": 1, "per_nm²": 0.6, "each_further_copy_eV": {"rev-vdW-DF2": 0.56, "r²SCAN+rVV10": 0.74, "optB88-vdW": 0.49, "RPBE": 2.43, "range": "1.94 eV, 184% of their mean size (0.25 eV without RPBE)", "signs": "agree"}, "in_rev-vdW-DF2": {"copies_by_their_bonds": {"N to 3 W": 1}, "bonds_to_the_slab_Å": {"N–W": "2.12 to 2.13"}, "mean_bader_charge_e": -0.95, "work_function_eV": 4.64, "largest_move_of_a_slab_atom_Å": 0.08, "structure_Å": "C 9.21 6.84 3.35; C 8.75 5.48 2.83; C 7.36 5.15 3.40; C 9.75 4.39 3.25; N 8.67 5.52 1.33"}}, {"copies": 2, "per_nm²": 1.1, "each_further_copy_eV": {"rev-vdW-DF2": 0.48, "r²SCAN+rVV10": 0.65, "optB88-vdW": 0.4, "RPBE": 2.4, "range": "2.00 eV, 204% of their mean size (0.25 eV without RPBE)", "signs": "agree"}, "mean_of_all_copies_eV": {"rev-vdW-DF2": 0.52, "r²SCAN+rVV10": 0.7, "optB88-vdW": 0.44, "RPBE": 2.41}, "in_rev-vdW-DF2": {"copies_by_their_bonds": {"N to 3 W": 2}, "bonds_to_the_slab_Å": {"N–W": "2.11 to 2.13"}, "to_the_nearest_other_copy_Å": "4.63", "mean_bader_charge_e": -0.97, "work_function_eV": 4.3, "largest_move_of_a_slab_atom_Å": 0.09, "structure_Å": "C 5.47 12.92 3.41; C 4.07 12.66 2.83; C 3.54 11.32 3.35; C 3.12 13.79 3.25; N 4.16 12.62 1.33; C 0.94 0.03 3.41; C 2.34 0.29 2.83; C 2.87 1.63 3.35; C 3.29 -0.84 3.25; N 2.25 0.33 1.33"}}, {"copies": 3, "per_nm²": 1.7, "each_further_copy_eV": {"rev-vdW-DF2": 0.49, "r²SCAN+rVV10": 0.66, "optB88-vdW": 0.39, "RPBE": 2.48, "range": "2.09 eV, 208% of their mean size (0.27 eV without RPBE)", "signs": "agree"}, "mean_of_all_copies_eV": {"rev-vdW-DF2": 0.51, "r²SCAN+rVV10": 0.69, "optB88-vdW": 0.43, "RPBE": 2.44}, "in_rev-vdW-DF2": {"copies_by_their_bonds": {"N to 3 W": 3}, "bonds_to_the_slab_Å": {"N–W": "2.11 to 2.14"}, "to_the_nearest_other_copy_Å": "3.64 to 4.13", "mean_bader_charge_e": -0.98, "work_function_eV": 4.02, "largest_move_of_a_slab_atom_Å": 0.09, "structure_Å": "C 5.20 13.62 3.35; C 4.12 12.65 2.84; C 4.39 11.25 3.40; C 2.74 13.13 3.29; N 4.16 12.59 1.34; C 4.91 4.53 3.35; C 6.02 5.45 2.83; C 5.84 6.86 3.40; C 7.38 4.88 3.24; N 5.95 5.52 1.33; C 1.92 1.68 3.38; C 2.28 0.30 2.83; C 3.69 -0.09 3.29; C 1.27 -0.74 3.33; N 2.25 0.35 1.33"}}, {"copies": 4, "per_nm²": 2.2, "each_further_copy_eV": {"rev-vdW-DF2": 0.45, "r²SCAN+rVV10": 0.63, "optB88-vdW": 0.33, "RPBE": 2.48, "range": "2.15 eV, 221% of their mean size (0.30 eV without RPBE)", "signs": "agree"}, "mean_of_all_copies_eV": {"rev-vdW-DF2": 0.49, "r²SCAN+rVV10": 0.67, "optB88-vdW": 0.4, "RPBE": 2.45}, "in_rev-vdW-DF2": {"copies_by_their_bonds": {"N to 3 W": 4}, "bonds_to_the_slab_Å": {"N–W": "2.11 to 2.15"}, "to_the_nearest_other_copy_Å": "3.60 to 4.10", "mean_bader_charge_e": -0.99, "work_function_eV": 3.77, "largest_move_of_a_slab_atom_Å": 0.09, "structure_Å": "C 0.54 6.10 3.41; C 0.37 7.51 2.83; C -0.99 8.09 3.24; C 1.49 8.42 3.36; N 0.45 7.44 1.33; C 4.92 4.53 3.36; C 6.04 5.44 2.83; C 5.87 6.85 3.41; C 7.40 4.86 3.24; N 5.96 5.51 1.33; C 1.96 1.69 3.39; C 2.30 0.30 2.83; C 3.70 -0.12 3.29; C 1.27 -0.72 3.34; N 2.26 0.35 1.33; C 5.15 13.66 3.34; C 4.11 12.65 2.83; C 4.44 11.26 3.39; C 2.72 13.08 3.29; N 4.15 12.60 1.33"}}, {"copies": 5, "per_nm²": 2.8, "each_further_copy_eV": {"rev-vdW-DF2": 1.27, "r²SCAN+rVV10": 1.46, "optB88-vdW": 1.16, "RPBE": 3.73, "range": "2.57 eV, 135% of their mean size (0.30 eV without RPBE)", "signs": "agree"}, "mean_of_all_copies_eV": {"rev-vdW-DF2": 0.65, "r²SCAN+rVV10": 0.83, "optB88-vdW": 0.55, "RPBE": 2.7}, "in_rev-vdW-DF2": {"copies_by_their_bonds": {"N to 3 W": 5}, "bonds_to_the_slab_Å": {"N–W": "2.09 to 2.31"}, "to_the_nearest_other_copy_Å": "3.51 to 3.67", "mean_bader_charge_e": -0.99, "work_function_eV": 3.56, "largest_move_of_a_slab_atom_Å": 0.11, "structure_Å": "C 2.36 6.07 3.29; C 3.25 7.23 2.84; C 4.67 6.98 3.36; C 2.68 8.52 3.41; N 3.28 7.33 1.34; C -2.14 11.15 3.14; C -0.87 10.36 2.82; C 0.32 11.13 3.40; C -1.03 8.96 3.43; N -0.73 10.25 1.32; C 13.74 2.28 3.28; C 12.48 3.02 2.84; C 12.56 4.48 3.32; C 11.22 2.40 3.45; N 12.37 2.99 1.34; C 7.56 4.09 3.37; C 6.87 2.83 2.83; C 5.44 2.75 3.38; C 7.65 1.58 3.26; N 6.83 2.90 1.33; C 5.77 10.66 3.46; C 7.15 10.59 2.82; C 7.89 9.31 3.23; C 7.96 11.80 3.28; N 6.99 10.61 1.32"}}, {"copies": 6, "per_nm²": 3.4, "each_further_copy_eV": {"rev-vdW-DF2": 1.84, "r²SCAN+rVV10": 1.99, "optB88-vdW": 1.74, "RPBE": 4.73, "range": "2.99 eV, 116% of their mean size (0.25 eV without RPBE)", "signs": "agree"}, "mean_of_all_copies_eV": {"rev-vdW-DF2": 0.85, "r²SCAN+rVV10": 1.02, "optB88-vdW": 0.75, "RPBE": 3.04}, "in_rev-vdW-DF2": {"copies_by_their_bonds": {"N to 3 W": 6}, "bonds_to_the_slab_Å": {"N–W": "2.10 to 2.19"}, "to_the_nearest_other_copy_Å": "3.20 to 3.43", "mean_bader_charge_e": -1.0, "work_function_eV": 3.37, "largest_move_of_a_slab_atom_Å": 0.1, "structure_Å": "C 6.23 4.03 3.23; C 5.87 5.46 2.84; C 6.92 6.39 3.43; C 4.48 5.86 3.36; N 5.89 5.55 1.34; C 1.24 0.96 3.20; C 1.97 2.24 2.81; C 1.12 3.46 3.18; C 3.30 2.30 3.57; N 2.22 2.27 1.32; C 2.49 11.89 3.23; C 1.43 10.86 2.83; C 1.83 9.51 3.41; C 0.10 11.40 3.38; N 1.35 10.76 1.33; C 7.06 11.84 3.54; C 6.97 10.50 2.82; C 8.24 9.71 3.14; C 5.72 9.77 3.33; N 6.88 10.68 1.34; C 8.97 1.51 3.29; C 9.98 2.54 2.80; C 9.89 3.80 3.65; C 11.41 2.03 2.98; N 9.76 2.82 1.34; C -3.43 6.98 3.45; C -2.09 7.36 2.84; C -1.69 8.73 3.35; C -1.01 6.34 3.25; N -2.20 7.40 1.34"}}, {"copies": 7, "per_nm²": 3.9, "each_further_copy_eV": {"rev-vdW-DF2": 3.04, "r²SCAN+rVV10": 3.17, "optB88-vdW": 3.01, "RPBE": 6.26, "range": "3.25 eV, 84% of their mean size (0.16 eV without RPBE)", "signs": "agree"}, "mean_of_all_copies_eV": {"rev-vdW-DF2": 1.16, "r²SCAN+rVV10": 1.33, "optB88-vdW": 1.07, "RPBE": 3.5}, "in_rev-vdW-DF2": {"copies_by_their_bonds": {"N to 3 W": 7}, "bonds_to_the_slab_Å": {"N–W": "2.07 to 2.26"}, "to_the_nearest_other_copy_Å": "2.91 to 3.34", "mean_bader_charge_e": -1.0, "work_function_eV": 3.2, "largest_move_of_a_slab_atom_Å": 0.11, "structure_Å": "C 5.71 10.91 3.58; C 4.59 10.22 2.81; C 3.33 11.07 2.94; C 4.34 8.84 3.41; N 4.91 10.09 1.34; C -0.31 6.11 2.84; C 0.95 5.25 2.79; C 2.12 6.00 3.43; C 0.68 3.97 3.56; N 1.24 4.98 1.33; C -1.76 9.92 3.38; C -0.36 10.16 2.85; C 0.01 11.61 3.15; C 0.63 9.23 3.57; N -0.36 9.96 1.36; C 6.26 1.61 3.46; C 5.22 2.55 2.84; C 3.90 2.32 3.54; C 5.57 4.02 3.07; N 5.09 2.27 1.36; C -5.58 13.84 2.87; C -4.40 12.90 2.78; C -3.18 13.55 3.39; C -4.79 11.68 3.60; N -4.16 12.62 1.33; C 7.51 6.67 3.46; C 8.72 7.36 2.84; C 10.02 6.80 3.43; C 8.64 8.83 3.14; N 8.74 7.24 1.34; C 9.62 1.37 3.57; C 9.98 2.65 2.82; C 8.74 3.53 2.77; C 11.03 3.45 3.60; N 10.35 2.40 1.37"}}, {"copies": 8, "per_nm²": 4.5, "mean_of_all_copies_eV": {"rev-vdW-DF2": 1.75, "r²SCAN+rVV10": 1.96, "optB88-vdW": 1.62, "RPBE": 4.07}, "in_rev-vdW-DF2": {"copies_by_their_bonds": {"N to 3 W": 4, "N to 1 W": 2, "H to 1 W; N to 3 W": 1, "N to 4 W": 1}, "bonds_to_the_slab_Å": {"H–W": "2.12", "N–W": "1.81 to 2.45"}, "to_the_nearest_other_copy_Å": "2.98 to 3.15", "mean_bader_charge_e": -0.94, "work_function_eV": 3.18, "largest_move_of_a_slab_atom_Å": 0.97, "structure_Å": "C 5.37 8.95 3.73; C 5.34 7.77 2.76; C 6.71 7.13 2.77; C 4.35 6.74 3.29; N 5.05 8.11 1.33; C 1.87 4.66 2.96; C 0.48 5.15 2.64; C -0.51 4.03 2.85; C 0.18 6.33 3.54; N 0.42 5.52 1.21; C -3.14 11.60 3.26; C -3.39 10.22 2.67; C -2.11 9.42 2.89; C -4.56 9.49 3.32; N -3.61 10.32 1.18; C 1.39 9.20 3.26; C 1.57 10.60 2.72; C 0.61 11.52 3.44; C 2.99 11.04 2.99; N 1.34 10.63 1.25; C 8.81 3.01 3.40; C 7.47 2.64 2.78; C 6.82 1.46 3.48; C 6.57 3.85 2.89; N 7.70 2.35 1.33; C 8.84 6.12 4.85; C 10.27 6.13 4.26; C 10.98 7.27 5.04; C 10.98 4.85 4.76; N 10.24 6.27 2.77; C 11.90 1.38 3.20; C 11.06 0.16 2.81; C 10.00 -0.13 3.88; C 11.98 -1.04 2.85; N 10.57 0.30 1.40; C 3.89 2.98 4.37; C 3.19 1.68 3.89; C 3.65 0.64 4.94; C 1.65 1.76 4.04; N 3.52 1.41 2.49"}}, {"copies": 9, "per_nm²": 5.1, "mean_of_all_copies_eV": {"rev-vdW-DF2": 2.39, "r²SCAN+rVV10": 2.63, "optB88-vdW": 2.25, "RPBE": 4.75}, "in_rev-vdW-DF2": {"copies_by_their_bonds": {"N to 1 W": 3, "N to 3 W": 3, "N to 4 W": 1, "C to 1 W; H to 1 W; N to 2 W": 1, "C to 1 W; H to 1 W (×2); N to 3 W": 1}, "bonds_to_the_slab_Å": {"C–W": "2.62", "H–W": "2.04 to 2.14", "N–W": "1.82 to 2.43"}, "to_the_nearest_other_copy_Å": "2.89 to 3.08", "mean_bader_charge_e": -0.92, "work_function_eV": 3.1, "largest_move_of_a_slab_atom_Å": 1.06, "structure_Å": "C 0.37 3.41 3.07; C -0.84 2.68 2.51; C -0.87 1.26 2.97; C -2.09 3.38 2.93; N -0.85 2.62 1.02; C 7.64 6.43 3.85; C 8.43 5.54 2.88; C 9.72 6.26 2.59; C 8.62 4.24 3.64; N 7.85 5.26 1.53; C 3.87 3.24 3.98; C 4.28 2.53 2.67; C 3.46 1.27 2.65; C 5.75 2.22 2.80; N 4.06 3.14 1.32; C 0.24 6.83 4.77; C -1.09 6.75 3.99; C -1.88 8.07 4.20; C -1.82 5.66 4.85; N -0.95 6.52 2.53; C -3.28 13.13 4.86; C -2.78 11.81 4.20; C -3.61 10.72 4.90; C -1.35 11.59 4.76; N -2.83 11.76 2.70; C 4.84 6.07 2.85; C 3.49 6.74 2.76; C 2.38 5.72 2.91; C 3.42 7.66 4.00; N 3.36 7.31 1.35; C 6.05 9.43 3.27; C 7.22 10.22 2.71; C 7.35 11.52 3.46; C 8.47 9.36 2.78; N 6.96 10.53 1.27; C 1.32 11.98 3.27; C 1.58 10.64 2.62; C 3.03 10.32 2.86; C 0.67 9.54 3.13; N 1.37 10.74 1.17; C 10.18 1.50 4.99; C 8.95 0.83 4.34; C 7.75 1.38 5.15; C 8.99 -0.65 4.77; N 8.95 1.01 2.86"}}], "denser_layers": "The search stopped once further copies bound over 3.5 eV more weakly than a lone one on PET-MAD. Beyond 7 in the cell further copies bind over 3.5 eV more weakly than a lone one in rev-vdW-DF2, so those rows are forced packings. A real layer may saturate well before that, or take up more by rebuilding the face further.", "whether_the_methods_agree_on_further_copies": {"margin_eV": 0.05, "on_each_member's_sign": {"agree": 7, "disagree": 0}, "on_each_pair's_order": {"agree": 15, "disagree": 3, "too_close_to_tell": 3}}, "doubts": ["Some of these results are doubtful; see the notes after them."], "notes_on_the_results": {"doubts": ["With 8, 9 in the cell, atoms of the slab move by up to 1.1 Å, which the listed structures don't show. So those energies include a lifting of atoms or a rebuilding of the face, which wasn't searched for itself. They can lie several eV a cell above the lowest, so no further copy's energy is listed between such a row and the next."]}, "run_times": ["a search for a fragment's layers with the learned potential PET-MAD (226 atoms): 4,037 s on 16 vCPUs (AMD EPYC).", "anneals by molecular dynamics, and relaxations with a learned potential, and not DFT, 9 runs (114 to 226 atoms): 103 to 212 s each on one shared H100.", "relaxations with a learned potential, and not DFT, 9 runs (114 to 226 atoms): 2 to 4 s each on one shared H100.", "rev-vdW-DF2 relaxation of a slab in our DFT code, 37 runs (100 to 226 atoms): 82 to 1,886 s each on 16 vCPUs (AMD EPYC, Intel Xeon).", "a run of our DFT code that needed more memory, 3 runs (114 to 198 atoms): 313 to 1,888 s each on 16 vCPUs (AMD EPYC, Intel Xeon).", "rev-vdW-DF2 single point on a slab in our DFT code, with a search for lower electronic states, 5 runs (114 to 226 atoms): 299 to 347 s each on 32 vCPUs (AMD EPYC, Intel Xeon).", "r²SCAN+rVV10 single point on a slab in our DFT code, with a search for lower electronic states, 8 runs (100 to 198 atoms): 284 to 534 s each on 16 vCPUs (AMD EPYC, Intel Xeon).", "optB88-vdW single point on a slab in our DFT code, with a search for lower electronic states, 8 runs (100 to 198 atoms): 126 to 271 s each on 16 vCPUs (AMD EPYC, Intel Xeon).", "RPBE single point on a slab in our DFT code, with a search for lower electronic states, 8 runs (100 to 198 atoms): 90 to 159 s each on 16 vCPUs (AMD EPYC, Intel Xeon).", "rev-vdW-DF2 single point on a slab in our DFT code, with a search for lower electronic states, 6 runs (100 to 170 atoms): 66 to 1,211 s each on 16 vCPUs (AMD EPYC, Intel Xeon).", "r²SCAN+rVV10 single point on a slab in our DFT code, with a search for lower electronic states, 2 runs (212 to 226 atoms): 209 to 345 s each on 32 vCPUs (AMD EPYC, Intel Xeon).", "optB88-vdW single point on a slab in our DFT code, with a search for lower electronic states, 2 runs (212 to 226 atoms): 92 to 267 s each on 32 vCPUs (AMD EPYC, Intel Xeon).", "RPBE single point on a slab in our DFT code, with a search for lower electronic states, 2 runs (212 to 226 atoms): 66 to 213 s each on 32 vCPUs (AMD EPYC, Intel Xeon)."]}